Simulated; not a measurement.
{"formula": "Na4NiF6", "space_group": "R-3c", "property": "Bader charges", "method": {"name": "r²SCAN+U (U = 2.4 eV on Ni), with Bader's analysis of the density", "program": "our DFT code", "known_error": "In our tests on over 100 crystals, our DFT code's and VASP's mean charges of an element differed by 0.01 e in the median, and by about 0.3 e at most, in perchlorates, where our DFT code's match a calculation with all the electrons."}, "notes": ["A Bader charge is not an oxidation state: in a salt it's usually smaller, and in an alloy it also counts how the atoms share the space.", "Our own script averages the atoms' charges, and gives any maximum of the density on a bond between two like atoms of a non-metal or metalloid to those atoms.", "The remaining notes are on the crystal's structure and ground state.", "In our tests on five chlorides and bromides, the gap in r²SCAN with a U was up to 1.5 eV too narrow. We have tested no fluoride, whose gap may be several eV too narrow.", "r²SCAN+U can choose the wrong magnetic order, or give one to a crystal that really has none."], "caution": "The crystal's structure or ground state is in some doubt; see the notes after the results.", "structure": {"cell": {"a": 9.131, "c": 11.009}, "sites": [["Na", "6a", 0, 0, 0.25], ["Na", "18e", 0.3607, 0, 0.25], ["Ni", "6b", 0, 0, 0], ["F", "36f", 0.0326, 0.1912, 0.3943]], "relaxed_in": "r²SCAN+U (U = 2.4 eV on Ni)", "starting_structure": "a calculated one from the Alexandria database"}, "values": {"mean_charges_e": {"Na": 0.9, "Ni": 1.43, "F": -0.84}, "mean_basin_volumes_Å3": {"Na": 8.3, "Ni": 8.3, "F": 15.2}}, "ground_state": {"method": "r²SCAN+U", "program": "our DFT code", "energy_above_hull_meV_per_atom": 36, "magnetic_order": "ferromagnetic", "kind_of_order_is_decided_in_this_method": false}, "notes_on_the_results": {"notes": ["The remaining notes are on the crystal's structure and ground state.", "The magnetic order is undecided, since the lowest states are too close to rank with confidence.", "The gap depends on the order: in r²SCAN+U and on the same k-points, another state, with opposed spins and no net moment, has a gap that is 0.09 eV wider."]}, "run_times": {"this_property": ["Our DFT code, r²SCAN+U single point with Bader charges (22 atoms, 128 k-points, spin-polarised): 25 s on 16 vCPUs (Intel Xeon)."]}}